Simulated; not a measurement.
{"formula": "Rh3AgZn4", "space_group": "P4/mmm", "property": "Bader charges", "method": {"name": "r²SCAN, with Bader's analysis of the density", "program": "our DFT code", "known_error": "In our tests on over 100 crystals, our DFT code's and VASP's mean charges of an element differed by 0.01 e in the median, and by about 0.3 e at most, in perchlorates, where our DFT code's match a calculation with all the electrons."}, "notes": ["Sites are numbered by element in the order of the structure's list, and are given only where an element's atoms differ by 0.05 e or more.", "A Bader charge is not an oxidation state: in a salt it's usually smaller, and in an alloy it also counts how the atoms share the space.", "Our own script averages the atoms' charges, and gives any maximum of the density on a bond between two like atoms of a non-metal or metalloid to those atoms.", "Electrons between the atoms, as in an electride, count as an atom's unless the density has a maximum there."], "caution": "The crystal's structure or ground state is in some doubt; see the notes after the results.", "values": {"mean_charges_e": {"Rh": -0.51, "Ag": -0.19, "Zn": 0.43}, "charges_of_unlike_sites_e": {"Zn1": 0.46, "Zn2": 0.4}, "mean_basin_volumes_Å3": {"Rh": 16.4, "Ag": 17.3, "Zn": 11.0}}, "structure": {"cell": {"a": 3.042, "c": 11.955}, "sites": [["Rh", "1a", 0, 0, 0], ["Rh", "2g", 0, 0, 0.2456], ["Ag", "1b", 0, 0, 0.5], ["Zn", "2h", 0.5, 0.5, 0.1206], ["Zn", "2h", 0.5, 0.5, 0.3582]], "relaxed_in": "r²SCAN", "starting_structure": "a calculated one from the Alexandria database"}, "ground_state": {"method": "r²SCAN", "program": "our DFT code", "energy_above_hull_meV_per_atom": 26, "magnetic_order": "none"}, "notes_on_the_results": {"notes": ["The remaining notes are on the crystal's structure and ground state.", "The crystal lies 26 meV per atom above another structure of this formula, one built by analogy with a form of MgRh₃Zn₄, in space group P4/mmm too but with its atoms arranged differently."]}, "run_times": {"this_property": ["Our DFT code, r²SCAN single point with Bader charges (8 atoms, 768 k-points): 29 s on 4 vCPUs (AMD EPYC)."]}}